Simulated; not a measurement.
{"formula": "K4Cu8Te11", "space_group": "C2/m", "property": "electric field gradients and quadrupole couplings", "method": {"name": "r²SCAN+rVV10", "program": "dft", "known_error": "In our tests on 74 crystals, 83 quadrupole couplings of various elements lay typically 10% from the measured ones, and within 25% four times in five, though small ones can be far off."}, "notes": ["The gradients are for atoms at rest. Vzz is the tensor's principal value of largest size. A coupling is the size of eQVzz/h, for the isotope's tabulated quadrupole moment Q (Stone, IAEA, INDC(NDS)-0833, 2021). A site's number counts its element's sites in the structure's order.", "Spin–orbit coupling is left out, which can move the gradients at and beside Te. In our tests it moved some heavy elements' by next to nothing, and Bi's in Bi₂Se₃ by over half.", "The remaining notes are on the crystal's structure and ground state.", "r²SCAN+rVV10 puts Cu's and Ag's filled d levels too high, so such a compound's gap is typically 0.6 to 1.1 eV too narrow, and can close."], "caution": "Some of these results are doubtful; see the notes after them.", "values": {"sites": {"K1": {"Vzz_1e21_V_per_m2": 0.44, "asymmetry": 0.06, "isotope": "39K", "quadrupole_coupling_size_MHz": 0.635, "highest_NQR_line_MHz": 0.318}, "K2": {"Vzz_1e21_V_per_m2": 0.47, "asymmetry": 0.01, "isotope": "39K", "quadrupole_coupling_size_MHz": 0.678, "highest_NQR_line_MHz": 0.339}, "K3": {"Vzz_1e21_V_per_m2": 1.22, "asymmetry": 0.57, "isotope": "39K", "quadrupole_coupling_size_MHz": 1.79, "highest_NQR_line_MHz": 0.94}, "K4": {"Vzz_1e21_V_per_m2": 0.82, "asymmetry": 0.91, "isotope": "39K", "quadrupole_coupling_size_MHz": 1.2, "highest_NQR_line_MHz": 0.675}, "Cu1": {"Vzz_1e21_V_per_m2": 2.43, "asymmetry": 0.41, "Vzz_axis": "towards a neighbouring Te", "isotope": "63Cu", "quadrupole_coupling_size_MHz": 12.9, "highest_NQR_line_MHz": 6.64}, "Cu2": {"Vzz_1e21_V_per_m2": -2.87, "asymmetry": 0.93, "Vzz_axis": "at 39° to its shortest bond (to Te)", "isotope": "63Cu", "quadrupole_coupling_size_MHz": 15.3, "highest_NQR_line_MHz": 8.66}, "Cu3": {"Vzz_1e21_V_per_m2": -2.59, "asymmetry": 0.83, "Vzz_axis": "at 43° to its shortest bond (to Te)", "isotope": "63Cu", "quadrupole_coupling_size_MHz": 13.8, "highest_NQR_line_MHz": 7.64}, "Cu4": {"Vzz_1e21_V_per_m2": 1.69, "asymmetry": 0.63, "Vzz_axis": "at 88° to its shortest bond (to Te)", "isotope": "63Cu", "quadrupole_coupling_size_MHz": 8.97, "highest_NQR_line_MHz": 4.77}, "Te1": {"Vzz_1e21_V_per_m2": 51.1, "asymmetry": 0.7}, "Te2": {"Vzz_1e21_V_per_m2": 64.8, "asymmetry": 0.25}, "Te3": {"Vzz_1e21_V_per_m2": 47.0, "asymmetry": 0.03}, "Te4": {"Vzz_1e21_V_per_m2": 14.8, "asymmetry": 0.25}, "Te5": {"Vzz_1e21_V_per_m2": 44.0, "asymmetry": 0.89}, "Te6": {"Vzz_1e21_V_per_m2": 66.2, "asymmetry": 0.31}, "Te7": {"Vzz_1e21_V_per_m2": 54.0, "asymmetry": 0.65}, "Te8": {"Vzz_1e21_V_per_m2": 65.4, "asymmetry": 0.35}, "Te9": {"Vzz_1e21_V_per_m2": 65.1, "asymmetry": 0.34}}}, "structure": {"cell": {"a": 23.941, "b": 6.758, "c": 18.342, "beta": 124.34}, "sites": [["K", "4i", 0.0636, 0, 0.222], ["K", "4i", 0.1236, 0, 0.6667], ["K", "4i", 0.2498, 0, 0.0914], ["K", "4i", 0.3536, 0, 0.4735], ["Cu", "8j", 0.0069, 0.2991, 0.3356], ["Cu", "8j", 0.0793, 0.3088, 0.9436], ["Cu", "8j", 0.1286, 0.3091, 0.1173], ["Cu", "8j", 0.2044, 0.3113, 0.3881], ["Te", "4i", 0.0676, 0, 0.0193], ["Te", "4i", 0.0671, 0, 0.4376], ["Te", "4i", 0.1982, 0, 0.4675], ["Te", "4i", 0.31, 0, 0.9426], ["Te", "4i", 0.4099, 0, 0.6889], ["Te", "4i", 0.4563, 0, 0.4052], ["Te", "4i", 0.464, 0, 0.8756], ["Te", "8j", 0.0946, 0.2095, 0.82], ["Te", "8j", 0.228, 0.2114, 0.2742]], "relaxed_in": "r²SCAN+rVV10", "starting_structure": "a calculated one from the Materials Project"}, "ground_state": {"method": "r²SCAN+rVV10", "program": "dft", "energy_above_hull_meV_per_atom": 2, "magnetic_order": "none"}, "notes_on_the_results": {"notes": ["By Löwdin's projections, Cu1's d orbitals hold 9.81 electrons, and dxy + dx²−y² − (dxz + dyz)/2 − dz² is +0.01, with z along the axis of Vzz; Cu2's d orbitals hold 9.81 electrons, and dxy + dx²−y² − (dxz + dyz)/2 − dz² is −0.02, with z along the axis of Vzz; Cu3's d orbitals hold 9.81 electrons, and dxy + dx²−y² − (dxz + dyz)/2 − dz² is −0.02, with z along the axis of Vzz. These counts move charge from anions to cations, so they compare only between sites with like neighbours, and to about 0.03 electron. A positive imbalance makes Vzz more positive, but uneven p orbitals, which aren't counted, often outweigh it.", "At K1, K2, K3, K4, Te1, Te2, Te3, Te4, Te5, Te6, Te7, Te8 and Te9, a coarser mesh of k-points may change the gradient by up to a quarter, or by 0.04 × 10²¹ V/m² where it is small.", "Where the asymmetry is near 1, Vzz's sign and axis say little."]}, "run_times": {"this_property": ["r²SCAN+rVV10 single point with electric field gradients, 2 runs (46 atoms): 1.9 min (48 k-points) and 5.2 min (108 k-points) on 16 vCPUs (Intel Xeon).", "r²SCAN+rVV10 single point (46 atoms, 108 k-points): 8.7 min on 16 vCPUs (Intel Xeon).", "Together these used 4.2 vCPU-hours."]}}